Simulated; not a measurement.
{"formula": "ZnVO3", "space_group": "P-1", "property": "relaxed structure and formation energy", "method": {"name": "r²SCAN+U (U = 1 eV on V)", "program": "dft", "known_error": "On oxides and halides with a U in our tests, it missed measured formation enthalpies by 0.03 eV per atom and volumes by 1% on average. Its competing phases and elements may have used one too. Put on one zero, their energies agreed within 0.13 meV per atom in nine of ten, but about one magnetic run in fifty ended in another state."}, "notes": ["A learned potential took the relaxation's first steps, and DFT finished it. No distortion of lower symmetry was looked for, except any that an order of spins or orbitals brings, so the crystal may be unstable against one.", "The hull is built from a list of measured and predicted phases of these elements, in the same method. Most of those were relaxed by a learned potential and then loosely by DFT, which in a few left the potential's cell as it was.", "The energies of the metals with a U, and of O₂, F₂ and Cl₂, each have a shift that is fitted to measured formation enthalpies.", "A label such as O1 counts that element's sites, in the structure's order.", "The formation energy is relative to hcp Zn, V's fitted energy and O₂'s fitted energy.", "In our tests on six oxides and oxyhalides of Ti or V with one d electron, the gap in r²SCAN with a U was 0.1 to 0.7 eV too narrow in three, but about 0.8 too wide in the three whose measured gaps are only 0.1 to 0.2 eV.", "r²SCAN+U can choose the wrong magnetic order, or give one to a crystal that really has none.", "A U can give moments to a compound with one d electron that really has none, as it does the metal SrVO₃, and VO₂, whose ions really pair.", "With a U, an order of the d orbitals can distort a crystal far more than it really does."], "caution": "Some of these results are doubtful; see the notes after them.", "values": {"formation_energy_eV_per_atom": -2.158, "energy_above_hull_meV_per_atom": 16, "band_gap_eV": 1.18, "gap_is_direct": false, "least_direct_gap_eV": 1.29, "density_g_per_cm3": 5.26, "volume_Å3_per_atom": 10.37, "magnetic_order": "ferromagnetic", "kind_of_order_is_decided_in_this_method": false, "net_moment_μB_per_formula_unit": 1.0, "dimensions_of_bonding": 3, "is_polar": false, "nearest_neighbours_Å": {"V–O": 1.76, "Zn–O": 1.92}, "neighbours": {"Zn": "6 O (4 at 1.92 to 2.04 and 2 at 2.56 to 2.67 Å) [ZnO₆ octahedron, uneven bonds, angles 67 to 111°]", "V": "6 O at 1.76 to 2.10 Å [VO₆ octahedron, uneven bonds, angles 80 to 104°]", "O1": "2 V at 1.76 and 2.10 Å and 2 Zn at 2.03 and 2.56 Å", "O2": "2 V at 1.98 and 2.01 Å and 2 Zn at 2.00 and 2.04 Å", "O3": "2 V at 1.87 and 1.98 Å and 2 Zn at 1.92 and 2.67 Å"}, "shortest_distances_of_other_pairs_Å": {"Zn–Zn": 2.85, "V–V": 2.91, "Zn–V": 3.08}, "lowest_mixture_of_other_formulas": [{"formula": "Zn3V2O8", "space_group": "Cmce", "share_of_atoms": 0.65, "formation_energy_eV_per_atom": -2.085, "structure_is_from": "the Materials Project"}, {"formula": "ZnV2O4", "space_group": "I4_1/a", "share_of_atoms": 0.35, "formation_energy_eV_per_atom": -2.34, "structure_is_from": "the Materials Project"}], "energy_above_that_mixture_meV_per_atom": 16}, "structure": {"cell": {"a": 4.925, "b": 5.081, "c": 5.422, "alpha": 96.04, "beta": 113.23, "gamma": 117.38}, "sites": [["Zn", "2i", 0.2326, 0.1368, 0.3906], ["V", "2i", 0.3058, 0.6642, 0.9563], ["O", "2i", 0.1335, 0.4384, 0.2168], ["O", "2i", 0.242, 0.2747, 0.754], ["O", "2i", 0.4864, 0.0783, 0.2212]], "relaxed_in": "r²SCAN+U (U = 1 eV on V)", "before_relaxation": {"source": "a calculated one from the Open Quantum Materials Database", "space_group": "R-3", "cell": {"a": 5.063, "c": 13.794}, "sites": [["Zn", "6c", 0, 0, 0.1388], ["V", "6c", 0, 0, 0.3479], ["O", "18f", 0.0161, 0.3708, 0.9216]]}}, "notes_on_the_results": {"notes": ["The crystal's relaxation began in space group R-3 with 10 atoms in the primitive cell, and didn't keep that symmetry.", "Through its 6 O, Zn shares a face with 1 V, edges with 3 Zn, and corners with 9 V. Through its 6 O, V shares a face with 1 Zn, edges with 3 V, and corners with 9 Zn.", "Another structure of this formula, one built by analogy with a form of MgVO₃, in space group Cmcm, lies 11 meV per atom below the crystal. That structure has a formation energy of −2.169 eV per atom and 13.9 Å³ per atom, and is listed with 10 atoms in its primitive cell. On its own mesh of k-points, that structure's gap is 2.3 eV in r²SCAN+U (a full calculation may find another magnetic order, and a gap that differs by about 1 eV).", "The magnetic order is undecided, since the lowest states are too close to rank with confidence.", "Occupations of the d shells' natural orbitals, out of 1 for each spin, with U = 1 eV on V: V, majority 0.98, 0.37, 0.29, 0.25, 0.24 and minority 0.31, 0.28, 0.19, 0.18, 0.10.", "The electrons with a U may settle in several states, and this is the lowest that a search found in this cell. The orbitals with a U have less symmetry than the starting structure, and the atoms were free to follow.", "The band gap is indirect, from a point near k = (0, 0.37, −0.57) to the zone-boundary point k = (0.5, −0.5, 0). Both edges of the gap belong to the majority spin. The least direct gap within one spin lies at a point near k = (−0.33, 0.45, 0.32). Here k is in the reciprocal axes of the conventional cell."]}, "run_times": {"relaxation_and_ground_state": ["The learned potential PET-OMat, first guess at the structure, which DFT may not use (10 atoms): 7 s on 4 vCPUs (Intel Xeon).", "r²SCAN+U single point (10 atoms, 98 k-points, spin-polarised): 14 s on 4 vCPUs (AMD EPYC).", "r²SCAN+U search for the lowest filling of the orbitals, 3 runs (10 atoms, 3×3×3 k-mesh, spin-polarised, light settings): 15 s to 3.5 min each on 4 vCPUs (AMD EPYC), summing to 4.2 min.", "r²SCAN+U single point, 17 runs (10 atoms): from 7 s (100 k-points, light settings) to 58 s (98 k-points, spin-polarised) on 4 vCPUs (AMD EPYC), summing to 6.5 min.", "r²SCAN+U single point, 19 runs (spin-polarised): from 12 s (20 atoms, 50 k-points, light settings) to 55 s (20 atoms, 192 k-points) on 16 vCPUs (AMD EPYC), summing to 7.0 min.", "r²SCAN+U relaxation, 6 runs (spin-polarised): from 14 s (10 atoms, 180 k-points, 2 steps) to 58 s (20 atoms, 60 k-points, 10 steps) on 16 vCPUs (AMD EPYC), summing to 3.5 min.", "r²SCAN+U single point with band energies, 3 runs (10 atoms, 384 k-points, spin-polarised): from 12 s (bands at 30 k-points) to 20 s (bands at 93 k-points) on 16 vCPUs (AMD EPYC), summing to 48 s.", "Together these used 3.8 vCPU-hours."]}}